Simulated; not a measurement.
{"formula": "MgV3(SO4)6", "space_group": "P1", "property": "relaxed structure and formation energy", "method": {"name": "r²SCAN+U (U = 1 eV on V)", "program": "dft", "known_error": "On oxides and halides with a U in our tests, it missed measured formation enthalpies by 0.03 eV per atom and volumes by 1% on average. Its competing phases and elements may have used one too. Put on one zero, their energies agreed within 0.13 meV per atom in nine of ten, but about one magnetic run in fifty ended in another state."}, "notes": ["A learned potential took the relaxation's first steps, and DFT finished it. No distortion of lower symmetry was looked for, except any that an order of spins or orbitals brings, so the crystal may be unstable against one.", "The hull is built from a list of measured and predicted phases of these elements, in the same method. Most of those were relaxed by a learned potential and then loosely by DFT, which in a few left the potential's cell as it was.", "The energies of the metals with a U, and of O₂, F₂ and Cl₂, each have a shift that is fitted to measured formation enthalpies.", "A label such as V1 counts that element's sites, in the structure's order.", "The formation energy is relative to hcp Mg, V's fitted energy, orthorhombic S₈ and O₂'s fitted energy.", "In our tests on oxides, the gap in r²SCAN with a U missed measured ones by 0.5 eV on average, and was about as often too wide as too narrow.", "r²SCAN+U can choose the wrong magnetic order, or give one to a crystal that really has none.", "With a U, an order of the d orbitals can distort a crystal far more than it really does."], "caution": "Some of these results are doubtful; see the notes after them.", "values": {"formation_energy_eV_per_atom": -1.888, "energy_above_hull_meV_per_atom": 0, "band_gap_eV": 0.64, "gap_is_direct": false, "least_direct_gap_eV": 0.65, "density_g_per_cm3": 2.86, "volume_Å3_per_atom": 12.85, "magnetic_order": "ferromagnetic", "kind_of_order_is_decided_in_this_method": true, "net_moment_μB_per_formula_unit": 5.0, "dimensions_of_bonding": 3, "is_polar": true, "nearest_neighbours_Å": {"S–O": 1.44, "V–O": 1.89, "Mg–O": 2.04}, "neighbours": {"Mg": "6 O at 2.04 to 2.07 Å [MgO₆ octahedron, angles 84 to 101°]", "V1 and V3": "6 O at 1.97 to 2.02 Å [VO₆ octahedron, angles 84 to 99°]", "V2": "6 O at 1.89 to 1.95 Å [VO₆ octahedron, angles 88 to 94°]", "S1, S2, S3, S4, S5 and S6": "4 O at 1.44 to 1.51 Å", "O1, O2, O4, O7, O8, O9, O10, O11, O12, O13, O14, O15, O16, O17, O18, O19, O22 and O23": "1 S at 1.47 to 1.51 Å and 1 V at 1.89 to 2.02 Å (S–O–V 135 to 159°)", "O3, O5, O6, O20, O21 and O24": "1 S at 1.44 to 1.45 Å and 1 Mg at 2.04 to 2.07 Å"}, "lowest_mixture_of_other_formulas": [{"formula": "V2(SO4)3", "space_group": "P2_1/c", "share_of_atoms": 0.5, "formation_energy_eV_per_atom": -1.86, "structure_is_from": "the Materials Project"}, {"formula": "MgS2O7", "space_group": "P-1", "share_of_atoms": 0.294, "formation_energy_eV_per_atom": -1.896, "structure_is_from": "the Materials Project"}, {"formula": "VO(SO4)", "space_group": "Pnma", "share_of_atoms": 0.206, "formation_energy_eV_per_atom": -1.928, "structure_is_from": "the Materials Project"}], "energy_above_that_mixture_meV_per_atom": -3}, "structure": {"cell": {"a": 8.205, "b": 8.207, "c": 8.84, "alpha": 62.39, "beta": 62.69, "gamma": 60.21}, "sites": [["Mg", "1a", 0, 0, 0], ["V", "1a", 0.2077, 0.2065, 0.382], ["V", "1a", 0.5083, 0.5068, 0.4736], ["V", "1a", 0.7094, 0.7181, 0.8639], ["S", "1a", 0.1038, 0.405, 0.6763], ["S", "1a", 0.3193, 0.8952, 0.1822], ["S", "1a", 0.3959, 0.8198, 0.6783], ["S", "1a", 0.6062, 0.3141, 0.1867], ["S", "1a", 0.8164, 0.1115, 0.6768], ["S", "1a", 0.8979, 0.604, 0.1798], ["O", "1a", 0.0102, 0.0773, 0.5381], ["O", "1a", 0.0259, 0.395, 0.2284], ["O", "1a", 0.0756, 0.2475, 0.8408], ["O", "1a", 0.0774, 0.3875, 0.5309], ["O", "1a", 0.1253, 0.979, 0.1642], ["O", "1a", 0.2409, 0.8328, 0.8453], ["O", "1a", 0.3113, 0.3952, 0.623], ["O", "1a", 0.347, 0.6926, 0.3145], ["O", "1a", 0.3502, 0.0164, 0.2409], ["O", "1a", 0.3773, 0.0168, 0.5429], ["O", "1a", 0.3854, 0.6916, 0.6094], ["O", "1a", 0.3973, 0.3464, 0.2326], ["O", "1a", 0.4718, 0.8777, 0.0091], ["O", "1a", 0.5922, 0.7342, 0.7015], ["O", "1a", 0.6346, 0.3285, 0.3368], ["O", "1a", 0.6522, 0.4708, 0.0229], ["O", "1a", 0.6852, 0.3223, 0.6179], ["O", "1a", 0.6982, 0.6303, 0.3171], ["O", "1a", 0.7294, 0.9826, 0.6941], ["O", "1a", 0.735, 0.1212, 0.1676], ["O", "1a", 0.8345, 0.0783, 0.845], ["O", "1a", 0.8749, 0.6556, 0.0053], ["O", "1a", 0.9708, 0.6013, 0.6955], ["O", "1a", 0.9728, 0.7336, 0.1733]], "relaxed_in": "r²SCAN+U (U = 1 eV on V)", "before_relaxation": {"source": "a guess, made by putting other elements into another crystal's structure, and relaxing or resizing it with learned potentials", "space_group": "R3", "cell": {"a": 8.345, "c": 22.51}, "sites": [["Mg", "3a", 0, 0, 0], ["V", "3a", 0, 0, 0.2055], ["V", "3a", 0, 0, 0.507], ["V", "3a", 0, 0, 0.7104], ["S", "9b", 0.047, 0.6702, 0.7733], ["S", "9b", 0.0484, 0.3781, 0.2722], ["O", "9b", 0.0164, 0.2055, 0.9468], ["O", "9b", 0.0249, 0.8136, 0.0528], ["O", "9b", 0.0659, 0.2127, 0.5577], ["O", "9b", 0.0803, 0.225, 0.2562], ["O", "9b", 0.1529, 0.4599, 0.3276], ["O", "9b", 0.1528, 0.6769, 0.432], ["O", "9b", 0.1729, 0.7242, 0.1245], ["O", "9b", 0.186, 0.7404, 0.8219]]}}, "notes_on_the_results": {"notes": ["The crystal's relaxation began in space group R3 with 34 atoms in the primitive cell, and didn't keep that symmetry.", "Through its 6 O, Mg shares corners with 6 S. Through its 6 O, each V shares corners with 6 S. Through its 4 O, each S shares corners with 1 Mg and 3 V.", "No other structure of this formula was found to lie lower.", "Occupations of the d shells' natural orbitals, out of 1 for each spin, with U = 1 eV on V: V1, majority 0.98, 0.97, 0.22, 0.21, 0.14 and minority 0.19 × 2, 0.10, 0.06 × 2; V2, majority 0.98, 0.33, 0.29, 0.27, 0.24 and minority 0.27, 0.26, 0.17, 0.15, 0.10; V3, majority 0.98, 0.97, 0.22, 0.20, 0.13 and minority 0.19, 0.18, 0.09, 0.07 × 2.", "The electrons with a U may settle in several states, and this is the lowest that a search found in this cell. The orbitals with a U have less symmetry than the starting structure, and the atoms were free to follow.", "The band gap is indirect, from a point near k = (0, 0.42, 0.19) to Γ. Both edges of the gap belong to the majority spin. The least direct gap within one spin lies at Γ. Here k is in the reciprocal axes of the conventional cell."]}, "run_times": {"relaxation_and_ground_state": ["The learned potential PET-OMat, first guess at the structure, which DFT may not use (34 atoms): 11 s on 4 vCPUs (AMD EPYC).", "r²SCAN+U single point, 3 runs (34 atoms, 25 k-points, spin-polarised): 31 s to 10 min each on 16 vCPUs (AMD EPYC), summing to 11 min.", "r²SCAN+U search for the lowest filling of the orbitals, 3 runs (34 atoms, spin-polarised, light settings): from 1.9 min (8 k-points) to 19 min (9 k-points) on 4 vCPUs (AMD EPYC), summing to 27 min.", "r²SCAN+U single point, 45 runs: from 20 s (34 atoms, 3×3×3 k-mesh, spin-polarised, light settings) to 5.6 min (68 atoms, 96 k-points, spin-polarised) on 16 vCPUs (AMD EPYC), summing to 50 min.", "r²SCAN+U single point (136 atoms, 48 k-points, spin-polarised): 11 min on 32 vCPUs (AMD EPYC).", "r²SCAN+U relaxation, 11 runs (spin-polarised): from 2.6 min (34 atoms, 108 k-points, 2 steps) to 12 min (68 atoms, 24 k-points, 13 steps) on 16 vCPUs (AMD EPYC), summing to 71 min.", "r²SCAN+U single point with band energies, 2 runs (34 atoms, 192 k-points, spin-polarised): 2.5 min (bands at 22 k-points) and 4.2 min (bands at 198 k-points) on 16 vCPUs (AMD EPYC).", "Together these used 45 vCPU-hours."]}}